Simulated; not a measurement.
{"formula": "Pd6Zn2As", "space_group": "P4_2/mnm", "property": "electric field gradients and quadrupole couplings", "method": {"name": "r²SCAN", "program": "dft", "known_error": "In our tests on 74 crystals, 83 quadrupole couplings of various elements lay typically 10% from the measured ones, and within 25% four times in five, though small ones can be far off."}, "notes": ["The gradients are for atoms at rest. Vzz is the tensor's principal value of largest size. A coupling is the size of eQVzz/h, for the isotope's tabulated quadrupole moment Q (Stone, IAEA, INDC(NDS)-0833, 2021). A site's number counts its element's sites in the structure's order."], "caution": "Some of these results are doubtful; see the notes after them.", "structure": {"cell": {"a": 7.974, "c": 4.134}, "sites": [["Pd", "4f", 0.3736, 0.3736, 0], ["Pd", "8i", 0.0254, 0.3217, 0], ["Zn", "4g", 0.2951, 0.7049, 0], ["As", "2a", 0, 0, 0]], "relaxed_in": "r²SCAN", "starting_structure": "a calculated one from the Alexandria database"}, "values": {"sites": {"Pd1": {"Vzz_1e21_V_per_m2": null}, "Pd2": {"Vzz_1e21_V_per_m2": null}, "Zn": {"Vzz_1e21_V_per_m2": -2.59, "asymmetry": 0.8, "isotope": "67Zn", "quadrupole_coupling_size_MHz": 7.63, "highest_NQR_line_MHz": 2.08}, "As": {"Vzz_1e21_V_per_m2": 3.59, "asymmetry": 0.69, "Vzz_axis": "at right angles to c", "isotope": "75As", "quadrupole_coupling_size_MHz": 27.0, "highest_NQR_line_MHz": 14.5}}}, "ground_state": {"method": "r²SCAN", "program": "dft", "energy_above_hull_meV_per_atom": 67, "magnetic_order": "none"}, "notes_on_the_results": {"notes": ["In 10²¹ V/m², Vzz comes out as +3.78 (asymmetry 0.80) at Pd1 and +4.14 (asymmetry 0.09) at Pd2. That isn't given as a value, since it's what is left of large parts that cancel, on which our codes have disagreed.", "By Löwdin's projections, As's p orbital along the axis of Vzz holds 1.15 electrons, and the two across it 1.18 each on average. These counts move charge from anions to cations, so they compare only between sites with like neighbours, and to about 0.03 electron. In our tests an imbalance of under 0.2 electron followed the gradient poorly.", "At Zn, a coarser mesh of k-points may change the gradient by up to a quarter, or by 0.04 × 10²¹ V/m² where it is small.", "Where the asymmetry is near 1, Vzz's sign and axis say little."]}, "run_times": {"this_property": ["r²SCAN single point with electric field gradients (18 atoms, 704 k-points): 20 s on 16 vCPUs (Intel Xeon).", "r²SCAN single point with electric field gradients (18 atoms, 350 k-points): 75 s on 4 vCPUs (Intel Xeon).", "r²SCAN single point (18 atoms, 350 k-points): 1.9 min on 4 vCPUs (Intel Xeon).", "Together these used 18 vCPU-minutes."]}}